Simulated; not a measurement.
{"material": "amorphous SiO₂/largely crystalline HfO₂ with an oxide layer of 75% Sc and 25% Ba", "family": "dipole layers between amorphous silica and largely crystalline hafnia", "design": {"dopant": "Ba", "codopant": "Sc", "share": 75}, "added_cations_1e14_per_cm2": {"Ba": 1.81, "Sc": 5.44}, "method": "Learned potentials made this structure. NEP89 quenched the two films, and PET-MAD relaxed them, and then, with every mass set to 25 u, melted the middle of the stack at 5000 K, held it at 3200 K for 4.5 ps, cooled it to 1400 K in 9 ps and then to 100 K, and relaxed it. r²SCAN at 500 eV (PAW, Γ point, dipole correction) then relaxed it for up to 12 steps, towards 0.12 eV/Å. Atoms tagged 0 stayed where the potentials put them, and those tagged 2 moved as one body. The undoped stacks' and crystalline oxides' values were calculated beforehand in the DFT code, with the same PAW files. A threshold shift is the vacuum step of a blank, which is the same stack with a layer of HfO₂, less this stack's.", "check_against_measurements": "This method missed its check: for six elements, differences between mean shifts were 0.32 V off, where 0.25 was allowed and predicting no change gives 0.44. That supports a large change's direction, and not its size. The other quantities are unchecked. No measured shift was compared for Ba. Measured with Sc alone, in other stacks: −0.05 V for a whole film of its oxide, with fixed charge taken out (Adachi et al., ECS Transactions 11(4), 157, 2007).", "limits": "There is no silicon channel, gate metal or fixed charge, and the layer was put at the interface by hand. The potentials have no explicit long-range electrostatics. PET-MAD's energies favour large dipoles more than r²SCAN's do, so it probably exaggerates differences between layers. The slab's free faces can set its gap. The melt's height is fixed by an assumed volume for each oxide, which the added thickness mostly repeats.", "note": "This is one small glass. Its step scatters from glass to glass by 0.6 to 1.2 V, depending on the layer, so only the mean of many is a prediction. A state's shares are as the DFT code divides it among the atoms, and another division would give other shares.", "zero_of_the_shifts": "The blank only adds HfO₂ to HfO₂, which should shift nothing, yet its vacuum step lies 0.26 ± 0.05 V from that of the stack with no layer, for an unknown cause. So the zero of these shifts is unsure by about that much, and those from the blank were mostly more negative than the measured ones.", "threshold_shift_of_all_cells_V": {"mean": -0.555, "standard_error": 0.081, "cells": 128, "mean_from_the_stack_with_no_layer": -0.291}, "r2SCAN": {"vacuum_step_hafnia_less_silica_eV": -1.999, "slab_gap_eV": 3.987, "highest_filled_state_shares": {"Si": 0.04, "O": 0.94, "Hf": 0.0, "Ba": 0.0, "Sc": 0.02}, "lowest_empty_state_shares": {"Si": 0.0, "O": 0.41, "Hf": 0.56, "Ba": 0.0, "Sc": 0.02}, "threshold_shift_V": 0.606, "largest_force_left_eV_per_angstrom": 0.101, "dopants": {"Ba": {"effective_coordination_number": 4.99, "oxygen_bond_angstrom": 2.741, "share_of_its_oxygens_on_Si": 0.55, "share_of_its_oxygens_on_Hf": 0.27}, "Sc": {"effective_coordination_number": 4.52, "oxygen_bond_angstrom": 2.051, "share_of_its_oxygens_on_Si": 0.52, "share_of_its_oxygens_on_Hf": 0.43}}, "Si_O_Si_bridges": 42, "oxygens_on_one_Si": 12, "O_O_bonds": 0}, "structure_from_the_learned_potentials": {"cell_angstrom": [10.5, 10.5, 29.0], "elements": "Si O O O O O O O O O Si Si O Si O O O O O Si O O Si Si Si O O Si O O O O O Si Si Si Si O O O Si O Si O O Si O Si O O O O O O O Si Si O O Si O Si Si O O Si O O O O O Si Hf Hf O Hf Hf O O O Hf O Hf O O O O O O O O O O O Hf Hf O O O O O O O O O O O Hf O O O Hf O Hf Hf O Hf O O Hf O Hf Hf O O Hf O O Hf O O Hf Hf O Hf O O O Hf O Hf O O Hf Ba O O O Sc O O Sc Ba Sc O O O Sc O O O Sc Sc", "tags": "0100100000001111101000011001101000111101010101101010101100100110000111101112121222122222222111221122211212211212121112121222111221112121111212211111111111111111111", "positions_angstrom": [[1.001, 0.464, 6.286], [0.75, 9.133, 9.982], [0.733, 9.462, 5.659], [10.414, 1.648, 5.944], [3.285, 9.84, 12.548], [9.079, 9.995, 8.623], [3.467, 5.588, 7.498], [7.79, 6.24, 5.298], [2.524, 7.428, 5.673], [0.857, 7.606, 7.611], [3.625, 1.691, 6.75], [9.263, 5.832, 5.881], [1.551, 3.8, 14.12], [8.519, 1.296, 14.181], [8.871, 1.555, 12.585], [6.929, 6.349, 11.663], [0.2, 6.334, 9.826], [1.061, 4.887, 7.848], [9.928, 1.752, 14.917], [0.24, 6.236, 8.241], [2.949, 3.075, 7.236], [9.174, 3.035, 7.978], [0.988, 7.881, 6.008], [6.309, 5.538, 10.407], [3.98, 3.403, 10.674], [4.939, 6.402, 5.35], [7.831, 2.153, 5.92], [0.722, 0.93, 15.456], [0.613, 8.966, 12.698], [4.55, 7.909, 7.43], [4.659, 1.971, 10.2], [6.599, 3.22, 7.978], [0.977, 0.293, 7.892], [2.572, 4.368, 8.111], [9.632, 2.127, 11.243], [0.093, 10.346, 9.213], [1.962, 9.446, 13.435], [7.448, 8.907, 10.454], [10.41, 6.859, 5.288], [5.499, 8.571, 12.186], [3.802, 6.824, 6.465], [8.351, 2.607, 10.329], [9.294, 2.764, 6.354], [7.53, 4.838, 9.617], [5.089, 1.95, 6.082], [6.992, 7.998, 11.742], [2.95, 4.05, 9.616], [7.906, 3.385, 8.955], [2.082, 4.271, 18.08], [3.947, 0.714, 7.983], [8.223, 10.267, 14.515], [9.305, 6.053, 7.505], [10.441, 1.074, 10.321], [6.349, 5.993, 7.46], [2.335, 8.218, 14.467], [1.545, 4.004, 12.492], [7.565, 9.588, 8.954], [6.233, 4.165, 5.523], [3.106, 7.691, 11.095], [6.339, 5.727, 5.853], [6.504, 0.295, 8.728], [4.93, 0.618, 9.263], [4.077, 8.895, 11.403], [2.498, 0.951, 5.838], [7.126, 8.416, 7.935], [6.422, 2.822, 6.391], [9.533, 4.225, 5.628], [0.213, 3.262, 11.801], [5.615, 6.83, 9.659], [5.214, 4.438, 10.889], [4.486, 9.854, 10.164], [5.906, 7.376, 8.165], [2.004, 3.009, 19.638], [8.985, 2.771, 19.56], [1.68, 0.363, 14.24], [8.958, 7.026, 23.283], [5.488, 7.941, 19.592], [1.954, 8.281, 21.699], [3.812, 9.439, 19.979], [1.958, 0.306, 21.893], [3.707, 9.693, 22.182], [5.457, 8.281, 21.701], [7.191, 5.418, 18.156], [0.21, 5.877, 23.707], [3.707, 3.07, 23.654], [8.957, 5.554, 21.897], [0.207, 8.316, 23.656], [5.455, 3.03, 21.697], [7.203, 3.069, 23.653], [7.206, 8.319, 23.658], [3.708, 0.63, 23.707], [3.712, 9.976, 16.307], [0.199, 4.182, 20.0], [7.132, 4.164, 19.891], [3.707, 4.442, 22.182], [0.207, 9.691, 22.185], [3.648, 6.898, 19.667], [3.754, 4.136, 20.112], [0.208, 3.068, 23.652], [7.206, 0.629, 23.712], [1.958, 3.031, 21.697], [7.219, 6.871, 19.794], [0.15, 9.425, 20.013], [3.708, 5.879, 23.71], [5.508, 6.655, 17.916], [8.956, 8.281, 21.701], [5.459, 0.305, 21.893], [0.022, 0.096, 18.297], [4.245, 2.63, 15.456], [5.456, 5.556, 21.894], [0.308, 10.002, 16.199], [7.207, 9.692, 22.187], [5.738, 1.439, 17.765], [1.959, 7.026, 23.281], [5.409, 2.856, 19.561], [0.399, 1.69, 19.506], [7.274, 0.17, 18.549], [8.956, 0.305, 21.898], [5.668, 9.386, 18.146], [5.458, 1.777, 23.281], [8.894, 6.576, 17.91], [8.957, 1.777, 23.282], [5.456, 7.027, 23.283], [7.205, 5.88, 23.707], [3.577, 1.734, 19.256], [4.016, 0.065, 18.176], [7.03, 4.757, 16.244], [0.208, 0.629, 23.708], [1.958, 1.778, 23.28], [2.186, 7.245, 17.613], [0.333, 6.91, 19.522], [2.003, 8.129, 19.563], [7.206, 4.442, 22.182], [1.985, 9.803, 18.264], [0.208, 4.442, 22.182], [7.175, 1.65, 19.908], [8.886, 1.348, 18.024], [8.875, 9.345, 18.134], [8.972, 7.917, 19.561], [1.96, 5.556, 21.891], [0.066, 5.346, 18.089], [3.703, 8.32, 23.652], [8.956, 3.031, 21.699], [3.704, 5.681, 17.902], [5.157, 0.292, 14.335], [3.233, 5.427, 15.951], [5.225, 4.08, 17.965], [2.974, 3.323, 11.963], [2.126, 8.834, 16.379], [7.241, 9.397, 20.12], [8.057, 8.137, 12.907], [1.125, 7.538, 11.042], [8.907, 4.765, 14.607], [5.962, 3.057, 16.223], [10.248, 7.043, 14.658], [1.454, 1.794, 16.591], [8.983, 4.067, 18.062], [9.49, 8.702, 13.994], [0.494, 5.069, 16.182], [1.399, 5.641, 12.497], [7.274, 2.209, 14.719], [1.496, 6.085, 14.642], [2.487, 3.506, 15.881]]}, "structure_after_r2SCAN": {"cell_angstrom": [10.5, 10.5, 29.0], "elements": "Si O O O O O O O O O Si Si O Si O O O O O Si O O Si Si Si O O Si O O O O O Si Si Si Si O O O Si O Si O O Si O Si O O O O O O O Si Si O O Si O Si Si O O Si O O O O O Si Hf Hf O Hf Hf O O O Hf O Hf O O O O O O O O O O O Hf Hf O O O O O O O O O O O Hf O O O Hf O Hf Hf O Hf O O Hf O Hf Hf O O Hf O O Hf O O Hf Hf O Hf O O O Hf O Hf O O Hf Ba O O O Sc O O Sc Ba Sc O O O Sc O O O Sc Sc", "tags": "0100100000001111101000011001101000111101010101101010101100100110000111101112121222122222222111221122211212211212121112121222111221112121111212211111111111111111111", "positions_angstrom": [[1.001, 0.464, 6.286], [0.759, 9.118, 9.949], [0.733, 9.462, 5.659], [10.414, 1.648, 5.944], [3.429, 9.918, 12.403], [9.079, 9.995, 8.623], [3.467, 5.588, 7.498], [7.79, 6.24, 5.298], [2.524, 7.428, 5.673], [0.857, 7.606, 7.611], [3.625, 1.691, 6.75], [9.263, 5.832, 5.881], [1.7, 3.794, 14.025], [8.74, 1.313, 14.132], [9.009, 1.497, 12.526], [7.015, 6.363, 11.646], [0.189, 6.336, 9.826], [1.061, 4.887, 7.848], [10.167, 1.793, 14.805], [0.24, 6.236, 8.241], [2.949, 3.075, 7.236], [9.174, 3.035, 7.978], [0.988, 7.881, 6.008], [6.356, 5.553, 10.406], [4.054, 3.393, 10.627], [4.939, 6.402, 5.35], [7.831, 2.153, 5.92], [0.989, 1.002, 15.312], [0.741, 9.057, 12.636], [4.55, 7.909, 7.43], [4.731, 1.964, 10.166], [6.599, 3.22, 7.978], [0.977, 0.293, 7.892], [2.572, 4.368, 8.111], [9.703, 2.128, 11.183], [0.097, 10.333, 9.19], [2.125, 9.53, 13.295], [7.489, 8.922, 10.451], [10.41, 6.859, 5.288], [5.578, 8.561, 12.171], [3.802, 6.824, 6.465], [8.382, 2.617, 10.334], [9.294, 2.764, 6.354], [7.562, 4.845, 9.607], [5.089, 1.95, 6.082], [7.08, 8.006, 11.74], [3.004, 4.064, 9.605], [7.906, 3.385, 8.955], [2.53, 4.36, 17.886], [3.947, 0.714, 7.983], [8.432, 10.308, 14.549], [9.305, 6.053, 7.505], [10.496, 1.085, 10.26], [6.349, 5.993, 7.46], [2.551, 8.287, 14.295], [1.655, 3.974, 12.406], [7.565, 9.588, 8.954], [6.233, 4.165, 5.523], [3.162, 7.701, 11.085], [6.339, 5.727, 5.853], [6.504, 0.295, 8.728], [4.952, 0.606, 9.233], [4.178, 8.875, 11.345], [2.498, 0.951, 5.838], [7.126, 8.416, 7.935], [6.422, 2.822, 6.391], [9.533, 4.225, 5.628], [0.288, 3.265, 11.749], [5.635, 6.832, 9.665], [5.276, 4.434, 10.891], [4.573, 9.798, 10.087], [5.906, 7.376, 8.165], [2.451, 3.074, 19.437], [9.417, 2.833, 19.354], [1.94, 0.464, 14.094], [9.415, 7.055, 23.076], [5.927, 7.996, 19.37], [2.411, 8.31, 21.492], [4.261, 9.499, 19.766], [2.414, 0.335, 21.687], [4.164, 9.722, 21.976], [5.914, 8.31, 21.494], [7.623, 5.48, 17.952], [0.667, 5.906, 23.5], [4.164, 3.099, 23.447], [9.414, 5.583, 21.69], [0.664, 8.345, 23.449], [5.912, 3.059, 21.491], [7.66, 3.098, 23.446], [7.663, 8.348, 23.452], [4.165, 0.658, 23.5], [4.121, 10.058, 16.094], [0.646, 4.246, 19.801], [7.573, 4.209, 19.686], [4.164, 4.47, 21.976], [0.664, 9.72, 21.978], [4.087, 6.95, 19.44], [4.196, 4.156, 19.936], [0.664, 3.097, 23.445], [7.663, 0.658, 23.505], [2.414, 3.06, 21.491], [7.649, 6.928, 19.589], [0.6, 9.484, 19.821], [4.165, 5.908, 23.503], [5.949, 6.736, 17.687], [9.413, 8.31, 21.494], [5.916, 0.334, 21.686], [0.465, 0.183, 18.122], [4.499, 2.688, 15.349], [5.913, 5.584, 21.687], [0.646, 10.049, 16.037], [7.663, 9.72, 21.98], [6.152, 1.521, 17.572], [2.415, 7.055, 23.074], [5.839, 2.918, 19.357], [0.84, 1.766, 19.329], [7.71, 0.238, 18.336], [9.413, 0.334, 21.691], [6.105, 9.455, 17.931], [5.914, 1.805, 23.074], [9.325, 6.647, 17.726], [9.414, 1.806, 23.076], [5.913, 7.055, 23.076], [7.662, 5.909, 23.5], [3.993, 1.796, 19.024], [4.46, 0.136, 17.96], [7.425, 4.811, 16.071], [0.664, 0.658, 23.501], [2.415, 1.807, 23.074], [2.643, 7.352, 17.394], [0.785, 6.988, 19.31], [2.456, 8.196, 19.352], [7.662, 4.471, 21.976], [2.42, 9.884, 18.065], [0.665, 4.471, 21.975], [7.603, 1.695, 19.708], [9.326, 1.421, 17.846], [9.319, 9.417, 17.946], [9.403, 7.987, 19.356], [2.417, 5.585, 21.684], [0.489, 5.42, 17.927], [4.16, 8.349, 23.446], [9.413, 3.059, 21.492], [4.137, 5.783, 17.621], [5.423, 0.383, 14.073], [3.605, 5.494, 15.714], [5.628, 4.167, 17.793], [3.064, 3.252, 11.912], [2.517, 8.945, 16.19], [7.685, 9.449, 19.906], [8.166, 8.192, 12.879], [1.171, 7.54, 10.998], [9.252, 4.73, 14.406], [6.246, 3.15, 16.043], [10.482, 7.041, 14.452], [1.719, 1.852, 16.464], [9.42, 4.134, 17.866], [9.653, 8.712, 13.95], [0.904, 5.172, 16.031], [1.545, 5.61, 12.373], [7.516, 2.266, 14.616], [1.773, 6.166, 14.448], [2.752, 3.596, 15.743]]}, "run_times": ["melt and quench of 2 cells with the learned potential PET-MAD, 64 runs (163 atoms): 2,089 to 5,390 s each on 4 vCPUs (AMD EPYC, Intel Xeon).", "r²SCAN relaxation, 128 runs (163 atoms): 116 to 1,160 s each on 16 vCPUs (AMD EPYC, Intel Xeon).", "HSE06 single point, 4 runs (163 atoms): 442 to 1,558 s each on 16 vCPUs (AMD EPYC, Intel Xeon)."]}